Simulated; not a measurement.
{"formula": "C20H14O4", "space_group": "P-1", "property": "band gap", "method": {"name": "HSE06, without phonons or spin–orbit coupling, but for the values that name the coupling", "program": "dft", "known_error": ""}, "notes": ["Coordinates of k are in the reciprocal axes of the conventional cell."], "caution": "The crystal's structure or ground state is in some doubt; see the notes after the results.", "structure": {"cell": {"a": 7.427, "b": 7.882, "c": 12.426, "alpha": 77.15, "beta": 79.18, "gamma": 83.55}, "sites": [["C", "2i", 0.1208, 0.2964, 0.008], ["C", "2i", 0.1177, 0.2903, 0.8982], ["C", "2i", 0.041, 0.7826, 0.2422], ["C", "2i", 0.0329, 0.7707, 0.1313], ["C", "2i", 0.031, 0.7594, 0.9102], ["C", "2i", 0.1396, 0.6979, 0.5832], ["C", "2i", 0.1416, 0.7077, 0.4662], ["C", "2i", 0.2825, 0.3601, 0.0394], ["C", "2i", 0.1924, 0.8501, 0.3856], ["C", "2i", 0.1871, 0.8461, 0.2682], ["C", "2i", 0.1814, 0.8258, 0.0476], ["C", "2i", 0.2532, 0.9827, 0.5334], ["C", "2i", 0.2472, 0.9978, 0.4193], ["C", "2i", 0.1814, 0.8214, 0.9366], ["C", "2i", 0.3176, 0.1129, 0.5718], ["C", "2i", 0.3004, 0.1528, 0.3456], ["C", "2i", 0.3723, 0.2627, 0.4959], ["C", "2i", 0.3656, 0.2849, 0.3817], ["C", "2i", 0.3476, 0.8853, 0.1824], ["C", "2i", 0.4373, 0.4419, 0.2987], ["H", "2i", 0.0724, 0.261, 0.6926], ["H", "2i", 0.1027, 0.593, 0.4442], ["H", "2i", 0.0323, 0.751, 0.824], ["H", "2i", 0.2377, 0.4325, 0.1062], ["H", "2i", 0.2315, 0.3327, 0.8326], ["H", "2i", 0.3583, 0.4453, -0.0321], ["H", "2i", 0.3788, 0.251, 0.0681], ["H", "2i", 0.3304, 0.0929, 0.6592], ["H", "2i", 0.2942, 0.168, 0.2577], ["H", "2i", 0.297, 0.8672, 0.8734], ["H", "2i", 0.3393, 0.4995, 0.243], ["H", "2i", 0.4238, 0.3642, 0.5257], ["H", "2i", 0.434, 0.5947, 0.753], ["H", "2i", 0.4656, 0.5421, 0.34], ["O", "2i", 0.0937, 0.5758, 0.659], ["O", "2i", 0.1988, 0.8389, 0.6119], ["O", "2i", 0.3322, 0.8802, 0.0745], ["O", "2i", 0.5036, 0.0838, 0.8023]], "relaxed_in": "r²SCAN+rVV10", "starting_structure": "a measured one from the Crystallography Open Database"}, "values": {"band_gap_eV": 3.12, "gap_type": "direct", "valence_top_at": "zone-boundary point k = (0.5, 0, 0.5)", "conduction_bottom_at": "zone-boundary point k = (0.5, 0, 0.5)", "least_direct_gap_eV": 3.12, "band_gap_with_spin_orbit_eV": 3.12}, "ground_state": {"method": "r²SCAN+rVV10", "program": "dft", "energy_above_hull_meV_per_atom": 202, "band_gap_eV": 2.44, "magnetic_order": "none"}, "notes_on_the_results": {"notes": ["The conduction bands are as low at a point near k = (0.3, 0.12, 0.35), to within 0.01 eV.", "Spin–orbit coupling doesn't change the gap in r²SCAN on this structure, and so is taken not to change HSE06's.", "The remaining notes are on the crystal's structure and ground state.", "The crystal's relaxation moved far from the starting structure.", "Its volume ends 10% smaller than in the measured structure from which it began. The calculation leaves out thermal and zero-point expansion."]}, "run_times": {"this_property": ["HSE06 single point with band energies (76 atoms, 18 k-points, bands at 7 k-points): 41 s on 32 vCPUs (AMD EPYC).", "r²SCAN single point, 2 runs (76 atoms): 12 s (18 k-points) and 46 s (72 k-points) on 16 vCPUs (AMD EPYC).", "r²SCAN single point with band energies, 3 runs (76 atoms, 18 k-points): from 16 s (bands at 15 k-points) to 35 s (bands at 87 k-points) on 16 vCPUs, summing to 71 s.", "r²SCAN+SOC single point with band energies (76 atoms, 18 k-points, with a search for the band edges over many further k-points): 93 s on 16 vCPUs (Intel Xeon).", "Together these used 81 vCPU-minutes.", "Of these, the runs added for a study of the band edges with spin–orbit coupling (methods run: r²SCAN, r²SCAN+SOC) used 59 vCPU-minutes.", "A calculation may also rest on runs that weren't added for it."]}}